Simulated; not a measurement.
{"formula": "La2YCu9", "space_group": "R-3m", "property": "plasma frequency and Fermi velocity", "method": {"name": "r²SCAN", "program": "The DFT code and BoltzTraP2 26.3.1", "known_error": "In our tests on 28 metals, its plasma frequencies missed the measured ones by 13% in the median and were mostly too high, most of all in the magnets Fe and FeSn, at 1.7 and 2.6 times the measured."}, "notes": ["BoltzTraP2 interpolated the bands from 826 irreducible k-points. The sums over the Fermi surface are at 300 K, without spin–orbit coupling. The plasma frequency is Drude's, unscreened. All electrons are taken to have one mean free path λ, which isn't calculated. Correlations that make electrons heavier are left out."], "structure": {"cell": {"a": 5.156, "c": 25.536}, "sites": [["La", "6c", 0, 0, 0.1423], ["Y", "3a", 0, 0, 0], ["Cu", "3b", 0, 0, 0.5], ["Cu", "6c", 0, 0, 0.3312], ["Cu", "18h", 0.1634, 0.8366, 0.4113]], "relaxed_in": "r²SCAN", "starting_structure": "a calculated one from the Alexandria database"}, "values": {"plasma_frequency_eV": 3.09, "rms_fermi_velocity_1e5_m_per_s": 3.15, "resistivity_times_mean_free_path_1e-16_ohm_m2": 17.6, "lowest_plasma_frequency_eV": 2.4, "highest_plasma_frequency_eV": 3.39, "resistivity_times_mean_free_path_along_best_axis_1e-16_ohm_m2": 15.4, "resistivity_times_mean_free_path_along_worst_axis_1e-16_ohm_m2": 24.6}, "ground_state": {"method": "r²SCAN", "program": "dft", "energy_above_hull_meV_per_atom": 67, "magnetic_order": "none"}, "notes_on_the_results": {"notes": ["The plasma frequency is 3.39 eV in the ab plane and 2.40 along c, with a root mean square of 3.09. On their own k-mesh, these sums have 0.60 states per eV and atom at the Fermi level.", "The resistivity times λ is 15.4 × 10⁻¹⁶ Ω m² in the ab plane and 24.6 along c, with a harmonic mean of 17.6."]}, "run_times": {"this_property": ["r²SCAN single point with band energies (12 atoms, 256 k-points, bands at 48 k-points): 39 s on 4 vCPUs (Intel Xeon).", "r²SCAN single point with band energies, 7 runs (12 atoms, 256 k-points): from 16 s (bands at 290 k-points) to 36 s (bands at 320 k-points) on 16 vCPUs (Intel Xeon), summing to 3.1 min.", "BoltzTraP2, band interpolation and Boltzmann transport, 4 runs (12 atoms, 8 bands): from 4 s (48 irreducible k-points) to 6 s (826 irreducible k-points) on 4 vCPUs (AMD EPYC), summing to 19 s.", "Together these used 53 vCPU-minutes."]}}